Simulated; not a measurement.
{"formula": "C34H28CaN2O8P2", "space_group": "C2", "property": "refractive index and optical absorption", "method": {"name": "r²SCAN+rVV10 by independent particles, moved to HSE06's gap, without excitons, local fields, phonons or spin–orbit coupling", "program": "dft", "known_error": "In our tests on 54 crystals with direct gaps over 1.2 eV, it missed the refractive index measured below the gap by 3% on average, while Abbe numbers were about a quarter too high, and absorption near the edge was often only half the measured."}, "notes": ["Local fields would lower the index and the absorption most for light polarised perpendicular to its layers. In our tests on four layered semiconductors, that index less the one within the layers was 0.2 to 0.6 too high, so a large birefringence may be half the real one, and a small one many times too small or of the wrong sign.", "The onsets share the error of HSE06's gap. In our tests on 150 semiconductors to which it gave 1 to 4 eV, HSE06 missed the measured gap by 0.3 eV on average, and was up to about 1 eV too narrow in ionic ones.", "Coordinates of k are in the reciprocal axes of the conventional cell.", "The remaining notes are on the crystal's structure and ground state.", "The gap in r²SCAN+rVV10 is typically 20 to 30% too narrow, by our tests."], "caution": "Some of these results are doubtful; see the notes after them.", "values": {"refractive_index_at_long_wavelengths": 1.74, "electronic_permittivity": 3.03, "refractive_index_at_589_nm": 1.78, "refractive_index_at_589_nm_by_polarisation": {"perpendicular to the bc plane": 1.6, "along b": 1.82, "along c": 1.91}, "birefringence_at_long_wavelengths": 0.283, "birefringence_at_589_nm": 0.314, "abbe_number": 25, "onset_of_direct_absorption_at_1_per_μm_eV": 4.35, "onset_above_band_gap_eV": 0.69, "onset_of_direct_absorption_at_10_per_μm_eV": 5.07, "direct_absorption_at_589_nm_per_μm": 0, "efficiency_of_an_ideal_solar_cell_0.5_μm_thick_by_direct_absorption_percent": 0.1}, "structure": {"cell": {"a": 23.78, "b": 5.708, "c": 12.047, "beta": 112.24}, "sites": [["Ca", "2a", 0, -0.0016, 0], ["C", "4c", 0.0003, 0.9482, 0.5612], ["C", "4c", 0.0218, 0.1382, 0.2828], ["C", "4c", 0.0225, 0.1404, 0.398], ["C", "4c", 0.0237, 0.7619, 0.6401], ["C", "4c", 0.0241, 0.7771, 0.7553], ["C", "4c", 0.144, 0.7388, 0.432], ["C", "4c", 0.1472, 0.2588, 0.9186], ["C", "4c", 0.1453, 0.7392, 0.3176], ["C", "4c", 0.1507, 0.2442, 0.8061], ["C", "4c", 0.1705, 0.4561, 0.9887], ["C", "4c", 0.1695, 0.9246, 0.5091], ["C", "4c", 0.1717, 0.9231, 0.279], ["C", "4c", 0.178, 0.4224, 0.7652], ["C", "4c", 0.1966, 0.1092, 0.4725], ["C", "4c", 0.1973, 0.1069, 0.3576], ["C", "4c", 0.1975, 0.636, 0.9491], ["C", "4c", 0.2016, 0.6174, 0.8373], ["P", "4c", 0.1023, 0.5119, 0.1072], ["O", "4c", 0.068, 0.2887, 0.0776], ["O", "4c", 0.0753, 0.728, 0.0386], ["O", "4c", 0.1198, 0.5461, 0.2483], ["O", "4c", 0.1689, 0.4745, 0.1026], ["N", "4c", 0.0015, 0.961, 0.7936], ["H", "4c", 0.0424, 0.2871, 0.457], ["H", "4c", 0.0413, 0.2811, 0.25], ["H", "4c", 0.0433, 0.6101, 0.6143], ["H", "4c", 0.0437, 0.6392, 0.8206], ["H", "4c", 0.127, 0.1195, 0.9523], ["H", "4c", 0.1233, 0.5915, 0.4589], ["H", "4c", 0.1325, 0.0905, 0.7512], ["H", "4c", 0.1685, 0.9235, 0.5984], ["H", "4c", 0.1719, 0.9242, 0.1893], ["H", "4c", 0.1817, 0.4082, 0.6784], ["H", "4c", 0.2155, 0.7865, 1.0064], ["H", "4c", 0.2176, 0.2529, 0.5326], ["H", "4c", 0.2178, 0.2514, 0.3282], ["H", "4c", 0.2239, 0.7557, 0.8074]], "relaxed_in": "r²SCAN+rVV10", "starting_structure": "a measured one from the Crystallography Open Database"}, "ground_state": {"method": "r²SCAN+rVV10", "program": "dft", "energy_above_hull_meV_per_atom": 202, "magnetic_order": "none"}, "notes_on_the_results": {"notes": ["Every transition is moved up by 0.81 eV, which makes the least direct gap 3.81 eV, as in HSE06. The band gap in HSE06 is 3.66 eV, and without phonons nothing is absorbed between the two.", "The transition across r²SCAN+rVV10's least direct gap, at a point near k = (0.5, 0.4, −0.5), is forbidden or nearly so: its Kane energy 2|p|²/m is under 0.01 eV. The first transition at that point whose mean Kane energy is 1 eV or more lies 1.55 eV higher.", "Direct absorption that is under 1 per μm, but can still matter in a thick piece, begins at the least direct gap of 3.81 eV.", "Some polarisation reaches 1 per μm at 3.82 eV, but from 3.87 to 4.32 eV none does, and only at 4.95 eV do they all. The first polarisation lies at 3° from a and the last nearly perpendicular to the ab plane, 86° apart. In between, the strongest absorption falls back to 0.20 per μm, at 4.08 eV.", "Up to 11 eV, the mean ε₂, smoothed by 0.1 eV, has peaks of 7.6 at 6.1 eV and 0.89 at 7.6 eV.", "A weaker band lies below the main absorption, and the onset at 1 per μm may be either's.", "The remaining notes are on the crystal's structure and ground state.", "Its volume ends 5% smaller than in the measured structure from which it began. The calculation leaves out thermal and zero-point expansion."]}, "run_times": {"this_property": ["HSE06 single point with band energies (75 atoms, 15 k-points, bands at 6 k-points): 70 s on 32 vCPUs (AMD EPYC).", "r²SCAN+rVV10 single point with independent-particle optics (75 atoms, 24 k-points, 12-point k-mesh for the optics, 308 bands, k·p interpolation between the k-points): 72 s on 16 vCPUs (AMD EPYC).", "r²SCAN+rVV10 single point with independent-particle optics (75 atoms, 24 k-points, 1 k-point for the optics, 110 empty bands): 68 s on 16 vCPUs (AMD EPYC).", "Together these used 75 vCPU-minutes."]}}